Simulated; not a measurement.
{"formula": "PdH", "space_group": "Fm-3m", "property": "relaxed structure and ground state", "method": {"name": "revPBE+D3", "program": "dft", "in_general": "The crystal is relaxed with density functional theory in a plane-wave PAW code, using revPBE+D3, with spin. That is revPBE, a GGA functional, with the D3(BJ) correction for dispersion forces. DFT starts from a learned potential's guess (PET-MAD or PET-OMat) where that lies near the starting structure, and from the starting structure too where the guess goes far. A few collinear magnetic orders are tried wherever a moment survives, and the relaxation keeps the starting symmetry unless such an order lowers it. All this is at 0 K, for perfectly ordered crystals, without zero-point energy, spin–orbit coupling or a Hubbard U."}, "values": {"volume_Å3_per_atom": 8.29, "density_g_per_cm3": 10.76, "formation_energy_eV_per_atom": -0.108, "band_gap_eV": 0.0, "magnetic_order": "none"}, "structure": {"cell": {"a": 4.048}, "sites": [["Pd", "4a", 0, 0, 0], ["H", "4b", 0.5, 0.5, 0.5]], "relaxed_in": "revPBE+D3", "starting_structure": "a measured one from the Crystallography Open Database", "before_relaxation": {"space_group": "Fm-3m", "cell": {"a": 4.085}, "sites": [["Pd", "4a", 0, 0, 0], ["H", "4b", 0.5, 0.5, 0.5]]}}, "measured": ["Measured at an unlisted temperature: a = 4.085 Å (Schirber and Morosin, Physical Review B 12, 117, 1975; COD 1539199). The relaxed volume is 2.7% smaller."], "notes_on_the_results": {"notes": ["Relaxed PdH: space group Fm-3m, 2 atoms in the primitive cell, 8.29 Å³ per atom, 10.76 g/cm³", "Neighbours: Pd has 6 H at 2.02 Å and 12 Pd at 2.86 Å [PdH₆ octahedron]. H has 6 Pd at 2.02 Å.", "Formation energy: −0.108 eV per atom, from fcc Pd (space group Fm-3m) and H₂ molecules.", "Magnetism: no moments. No lower state came from starting with parallel spins.", "Band gap (revPBE+D3): none, so it is a metal. The density of states at the Fermi level, averaged over about 0.1 eV, is 0.23 per eV per atom."]}, "run_times": {"this_calculation": ["revPBE+D3 single point, 4 runs (2 atoms): from 3 s (15×15×15 k-mesh, spin-polarised, light settings) to 6 s (8×8×8 k-mesh, spin-polarised) on 4 vCPUs, summing to 15 s.", "revPBE+D3 relaxation, 2 runs (2 atoms): 4 s (17×17×17 k-mesh, 5 steps) and 5 s (23×23×23 k-mesh, 4 steps) on 4 vCPUs (AMD EPYC).", "revPBE+D3 single point with band energies (2 atoms, 14×14×14 k-mesh, bands at 376 k-points): 3 s on 4 vCPUs (AMD EPYC).", "s-dftd3, D3 dispersion energies at several volumes (2 atoms): 1 s on 4 vCPUs (Intel Xeon).", "Together these used 1.9 vCPU-minutes."]}}